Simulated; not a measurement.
{"formula": "Ba2TiO4", "space_group": "P2_1/c", "property": "relaxed structure and ground state", "method": {"name": "SCAN", "program": "VASP 6.6.1", "in_general": "The crystal is relaxed with density functional theory in VASP, a plane-wave PAW code, using SCAN, a meta-GGA functional, with spin. DFT starts from a learned potential's guess (PET-MAD or PET-OMat) where that lies near the starting structure, and from the starting structure too where the guess goes far. A few collinear magnetic orders are tried wherever a moment survives, and the relaxation keeps the starting symmetry unless such an order lowers it. All this is at 0 K, for perfectly ordered crystals, without zero-point energy, spin–orbit coupling, a Hubbard U or long-range dispersion forces. VASP gives the energies, forces and stresses, and our own optimiser moves the atoms and the cell, with the stress corrected for the finite cutoff."}, "structure": {"cell": {"a": 6.13, "b": 7.667, "c": 11.867, "beta": 117.55}, "sites": [["Ba", "4e", 0.026, -0.0023, 0.3006], ["Ba", "4e", 0.3076, 0.1588, 0.0744], ["Ti", "4e", 0.343, 0.7188, 0.0834], ["O", "4e", 0.1431, 0.6785, 0.6393], ["O", "4e", 0.2571, 0.6801, 0.429], ["O", "4e", 0.2806, 0.0108, 0.5655], ["O", "4e", 0.3338, 0.2407, 0.8108]], "relaxed_in": "SCAN", "starting_structure": "a measured one from the Crystallography Open Database", "before_relaxation": {"space_group": "P2_1/c", "cell": {"a": 6.096, "b": 7.681, "c": 11.902, "beta": 117.77}, "sites": [["Ba", "4e", 0.0285, 0.0002, 0.3006], ["Ba", "4e", 0.31, 0.1588, 0.0754], ["Ti", "4e", 0.3413, 0.7202, 0.0824], ["O", "4e", 0.1445, 0.6757, 0.6396], ["O", "4e", 0.2505, 0.6801, 0.4267], ["O", "4e", 0.2872, 0.0066, 0.569], ["O", "4e", 0.3333, 0.2366, 0.8143]]}}, "values": {"volume_Å3_per_atom": 17.66, "density_g_per_cm3": 5.19, "formation_energy_eV_per_atom": -3.323, "band_gap_eV": 4.78, "least_direct_gap_eV": 4.9, "magnetic_order": "none"}, "measured": ["Measured at an unlisted temperature: a = 6.096 Å, b = 7.681 Å, c = 11.902 Å and β = 117.77° (Wu and Brown, Acta Crystallographica B 29, 2009, 1973; COD 2107242). The relaxed volume is 0.3% larger. In the measured cell, the relaxed fractional coordinates put every atom within 0.06 Å of its measured place."], "notes_on_the_results": {"notes": ["Relaxed Ba₂TiO₄: space group P2_1/c, 28 atoms in the primitive cell, 17.66 Å³ per atom, 5.19 g/cm³", "Neighbours: Ba1 has 8 O at 2.69 to 2.97 Å. Ba2 has 8 O at 2.54 to 3.45 Å and 1 Ti at 3.38 Å [2 more O at 3.65 to 3.72 Å]. Ti has 4 O (1 at 1.79, 2 at 1.82 and 1 at 1.83 Å) [TiO₄ tetrahedron, angles 105 to 112°]. O1 has 1 Ti at 1.82 Å and 4 Ba at 2.70 to 3.00 Å. O2 has 1 Ti at 1.83 Å and 5 Ba (4 at 2.69 to 3.05 and 1 at 3.45 Å). O3 has 1 Ti at 1.79 Å and 3 Ba (1 at 2.54, 1 at 2.79 and 1 at 2.97 Å). O4 has 1 Ti at 1.82 Å and 4 Ba (3 at 2.69 to 2.84 and 1 at 3.27 Å). The shortest Ba–Ba distance is 3.91 Å.", "Formation energy: −3.323 eV per atom, from bcc Ba (space group Im-3m), ω-Ti (space group P6/mmm, ferrimagnetic in SCAN, unlike the real metal; SCAN puts this form 27 meV per atom lower than hcp Ti) and O₂ molecules.", "Magnetism: no moments survive from a start with parallel spins.", "Band gap (SCAN): 4.78 eV, indirect, from the zone-boundary point k = (0.5, 0, 0) to Γ. The least direct gap is 4.90 eV, at Γ. Here k is in the reciprocal axes of the conventional cell."]}, "run_times": {"this_calculation": ["VASP, SCAN single point (28 atoms, 12 k-points, spin-polarised, light settings): 19 min on 4 vCPUs (AMD EPYC).", "VASP, SCAN single point (28 atoms, 40 k-points): 6.2 min on 16 vCPUs (Intel Xeon).", "The learned potential PET-OMat, finite-difference Hessian to precondition DFT's relaxation (28 atoms): 11 s on 4 vCPUs (Intel Xeon).", "VASP, SCAN relaxation (28 atoms, 12 k-points, 10 steps): 15 min on 16 vCPUs (Intel Xeon).", "VASP, SCAN single point with band energies (28 atoms, 24 k-points, bands at 104 k-points): 39 min on 16 vCPUs (AMD EPYC).", "Together these used 17 vCPU-hours."]}}